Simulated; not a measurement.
{"formula": "NaCa5O6", "space_group": "C2/m", "property": "Bader charges", "method": {"name": "r²SCAN, with Bader's analysis of the density", "program": "our DFT code", "known_error": "In our tests on over 100 crystals, our DFT code's and VASP's mean charges of an element differed by 0.01 e in the median, and by about 0.3 e at most, in perchlorates, where our DFT code's match a calculation with all the electrons."}, "notes": ["A Bader charge is not an oxidation state: in a salt it's usually smaller, and in an alloy it also counts how the atoms share the space.", "Our own script averages the atoms' charges, and gives any maximum of the density on a bond between two like atoms of a non-metal or metalloid to those atoms.", "Electrons between the atoms, as in an electride, count as an atom's unless the density has a maximum there.", "The remaining notes are on the crystal's structure and ground state.", "r²SCAN can give a metal moments that are too large, or that the real one lacks, and can choose the wrong order."], "caution": "The crystal's structure or ground state is in some doubt; see the notes after the results.", "structure": {"cell": {"a": 5.873, "b": 10.175, "c": 5.863, "beta": 109.49}, "sites": [["Na", "2a", 0, 0, 0], ["Ca", "2d", 0, 0.5, 0.5], ["Ca", "4g", 0, 0.3331, 0], ["Ca", "4h", 0, 0.163, 0.5], ["O", "4i", 0.2594, 0, 0.7434], ["O", "8j", 0.2416, 0.3272, 0.7433]], "relaxed_in": "r²SCAN", "starting_structure": "a calculated one from the Alexandria database"}, "values": {"mean_charges_e": {"Na": 0.85, "Ca": 1.53, "O": -1.42}, "mean_basin_volumes_Å3": {"Na": 8.1, "Ca": 11.6, "O": 16.5}}, "ground_state": {"method": "r²SCAN", "program": "our DFT code", "energy_above_hull_meV_per_atom": 70, "magnetic_order": "ferromagnetic", "kind_of_order_is_decided_in_this_method": false}, "notes_on_the_results": {"notes": ["The remaining notes are on the crystal's structure and ground state.", "The magnetic order is undecided, since the lowest states are too close to rank with confidence.", "The ground state's Fermi level lies about 0.3 eV below a gap of about 4.7 eV, with 1 hole between them for every 12 atoms. The crystal's carriers and moments are those of holes in its anions' p bands. A functional without exact exchange spreads such holes too far, and so can a hybrid on the same symmetric structure. A real crystal would probably trap them, on single anions or in bonds between two, and not be a magnetic metal."]}, "run_times": {"this_property": ["Our DFT code, r²SCAN single point with Bader charges (12 atoms, 576 k-points, spin-polarised): 43 s on 16 vCPUs (Intel Xeon)."]}}